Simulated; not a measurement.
{"formula": "Ba3AlSn2", "space_group": "Pnma", "property": "orbital make-up of the electronic states", "method": {"name": "r²SCAN, with Löwdin's projections of the states", "program": "our DFT code", "known_error": "In our tests on 61 crystals, our DFT code and VASP agreed within 0.05 eV on a centre and 1 point on a share nine times in ten, but another choice of orbitals often changes a share by 10 to 60% of itself, and typically moves a centre by 0.1 eV, or by 0.3 for an early metal's d and 0.7 for a metal's p."}, "notes": ["Our DFT code projects the states on free atoms' orbitals, made orthogonal by Löwdin's method, and our own script averages over energy, so counts and shares are approximate.", "A shell's centre is the mean energy of the middle 80% of its filled states, over all its element's atoms, and its marks are the means around their 10% and 90% points. Its count includes its share of the bonds, so a formally empty shell has one too.", "Energies are from the Fermi level, and states are counted down to −17 eV. A shell may have gaps between its marks, so its centre is a mean and needn't be a level. Weight in a distant band can pull a mark far out, and the centre too.", "Densities of states are of both spins, and are converged to about 5%, except beside narrow peaks and in dips. Those at the Fermi level are averaged over about 0.1 eV, so beside a steep edge they take in its tail.", "The rest of the states lies in shells that aren't named, such as most elements' outer s, or in no orbital, as between the atoms. Most metals' empty p shells aren't projected on, so their neighbours' counts and shares take in part of that weight.", "The empty d shell of Ba is projected on for the shares, and not for the counts.", "The d shell of Ba is wide enough to take in part of the neighbours' states, so its weight at the Fermi level can be too high.", "These states are calculated without spin–orbit coupling, which would split Ba 5p and Sn 5p."], "caution": "The crystal's structure or ground state is in some doubt; see the notes after the results.", "structure": {"cell": {"a": 13.806, "b": 4.844, "c": 14.174}, "sites": [["Ba", "4c", 0.0708, 0.25, 0.1169], ["Ba", "4c", 0.1936, 0.25, 0.7989], ["Ba", "4c", 0.3784, 0.25, 0.0564], ["Al", "4c", 0.1415, 0.25, 0.3599], ["Sn", "4c", 0.3003, 0.25, 0.4808], ["Sn", "4c", 0.4595, 0.25, 0.8173]], "relaxed_in": "r²SCAN", "starting_structure": "a calculated one from the Alexandria database"}, "values": {"filled_shells": {"Ba 5p": {"electrons_per_atom": 6.0, "centre_eV": -14.13, "lower_mark_eV": -14.3, "upper_mark_eV": -13.9}, "Al 3p": {"electrons_per_atom": 2.5, "centre_eV": -2.51, "lower_mark_eV": -7.9, "upper_mark_eV": -0.5}, "Sn 5s": {"electrons_per_atom": 1.6, "centre_eV": -6.86, "lower_mark_eV": -7.8, "upper_mark_eV": -3.9}, "Sn 5p": {"electrons_per_atom": 3.9, "centre_eV": -1.4, "lower_mark_eV": -3.8, "upper_mark_eV": -0.5}}, "states_at_the_fermi_level_per_eV_per_atom": 0.19, "mean_states_per_eV_per_atom_in_ranges_from_the_fermi_level": {"−1.5 to 0 eV": 0.77, "−0.3 to 0 eV": 0.4, "0 to 0.3 eV": 0.42, "0 to 1.5 eV": 0.69}, "shares_at_the_fermi_level_percent": {"Ba 5d": 46, "Sn 5p": 34, "Al 3p": 9, "Sn 5s": 2, "the rest": 9}, "states_at_the_fermi_level_per_eV_per_atom_of_its_element": {"Ba 5d": 0.18, "Al 3p": 0.11, "Sn 5s": 0.009, "Sn 5p": 0.2}}, "ground_state": {"method": "r²SCAN", "program": "our DFT code", "energy_above_hull_meV_per_atom": 55, "magnetic_order": "antiferromagnetic"}, "notes_on_the_results": {"notes": ["Within 1.5 eV of the Fermi level the density of states, per eV and atom and averaged over about 0.1 eV, is highest (1.25) at −1.00 eV. It stays above half of that from −2.18 to −0.68 eV, which reaches beyond those 1.5 eV. Within 1.5 eV of the Fermi level it is lowest (0.17) at −0.05 eV.", "The remaining notes are on the crystal's structure and ground state.", "Only some starts reach its moments, and DFT often gives such a metal moments that the real one lacks, so this one's may not be real."]}, "run_times": {"this_property": ["Our DFT code, r²SCAN single point with density of states, 2 runs (48 atoms, 36 k-points, 175-point k-mesh for the density of states, spin-polarised): 26 to 37 min each on 16 vCPUs (Intel Xeon).", "Of these, the runs added for the analysis of the shells (methods run: r²SCAN) used 9.9 vCPU-hours.", "Of these, the runs added for the analysis of the Fermi level (methods run: r²SCAN) used 7.0 vCPU-hours.", "A calculation may also rest on runs that weren't added for it."]}}